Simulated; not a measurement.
{"formula": "ReBr3", "space_group": "R-3m", "property": "electric field gradients and quadrupole couplings", "method": {"name": "r²SCAN+rVV10", "program": "our DFT code", "known_error": "In our tests on 74 crystals, 83 quadrupole couplings of various elements lay typically 10% from the measured ones, and within 25% four times in five, though small ones can be far off."}, "notes": ["The gradients are for atoms at rest. Vzz is the tensor's principal value of largest size. A coupling is the size of eQVzz/h, for the isotope's tabulated quadrupole moment Q (Stone, IAEA, INDC(NDS)-0833, 2021). A site's number counts its element's sites in the structure's order. The gradients are calculated with harder PAW data than usual, which can change the gradients at elements other than Re by about a tenth.", "Spin–orbit coupling is left out, which can move the gradients at and beside Re. In our tests it moved some heavy elements' by next to nothing, and Bi's in Bi₂Se₃ by over half."], "caution": "Some of these results are doubtful; see the notes after them.", "structure": {"cell": {"a": 10.658, "c": 21.831}, "sites": [["Re", "18h", 0.076, 0.924, 0.2756], ["Br", "18h", 0.1068, 0.8932, 0.1682], ["Br", "18h", 0.1062, 0.8938, 0.3885], ["Br", "18h", 0.1594, 0.8406, 0.7221]], "relaxed_in": "r²SCAN+rVV10", "starting_structure": "a calculated one from the Materials Cloud three-dimensional crystals database, as copied in the data set Massive Atomic Diversity"}, "values": {"sites": {"Re": {"Vzz_1e21_V_per_m2": -9.91, "asymmetry": 0.84, "Vzz_axis": "towards a neighbouring Br", "isotope": "187Re", "quadrupole_coupling_size_MHz": 465, "highest_NQR_line_MHz": 126}, "Br1": {"Vzz_1e21_V_per_m2": 35.7, "asymmetry": 0.07, "isotope": "79Br", "quadrupole_coupling_size_MHz": 266, "highest_NQR_line_MHz": 133}, "Br2": {"Vzz_1e21_V_per_m2": -29.2, "asymmetry": 0.97, "isotope": "79Br", "quadrupole_coupling_size_MHz": 218, "highest_NQR_line_MHz": 125}, "Br3": {"Vzz_1e21_V_per_m2": -45.8, "asymmetry": 0.72, "isotope": "79Br", "quadrupole_coupling_size_MHz": 342, "highest_NQR_line_MHz": 185}}}, "ground_state": {"method": "r²SCAN+rVV10", "program": "our DFT code", "energy_above_hull_meV_per_atom": 0, "magnetic_order": "none"}, "notes_on_the_results": {"notes": ["By Löwdin's projections, Re's d orbitals hold 5.66 electrons, and dxy + dx²−y² − (dxz + dyz)/2 − dz² is +0.10, with z along the axis of Vzz. These counts move charge from anions to cations, so they compare only between sites with like neighbours, and to about 0.03 electron. A positive imbalance makes Vzz more positive, but uneven p orbitals, which aren't counted, often outweigh it.", "Where the asymmetry is near 1, Vzz's sign and axis say little.", "The remaining notes are on the crystal's structure and ground state.", "An estimate puts this formula's other structure higher. It rests on a stored DFT result in VASP's r²SCAN+rVV10, shifted by a fit to the scale of our DFT code's r²SCAN+rVV10. Only the shift depends on a structure that a learned potential relaxed.", "At its size, the gap in r²SCAN+rVV10 is typically 20 to 40% too narrow, by our tests, and can be under half the real one."]}, "run_times": {"this_property": ["Our DFT code, r²SCAN+rVV10 single point with electric field gradients (24 atoms, 4×4×4 k-mesh, 800 eV cutoff): 65 s on 16 vCPUs (AMD EPYC).", "Our DFT code, r²SCAN+rVV10 single point (24 atoms, 4×4×4 k-mesh): 28 s on 16 vCPUs (AMD EPYC).", "Together these used 25 vCPU-minutes."]}}